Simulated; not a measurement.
{"formula": "Zn4TeSe2S", "space_group": "I-42m", "property": "vacancy", "of": {"defect": "Se vacancy", "charge": 0}, "method": {"name": "r²SCAN supercell, relaxed in a fixed cell", "program": "dft", "known_error": "In 25 pure metals the vacancy's energy was 0.3 eV from the measured one on average and up to 1.1 eV off, and five vacancies other than O's in compounds with a gap were 0.2 to 1.1 eV too low; no alloy or metallic compound was checked, and of magnetic compounds only two oxides, whose O vacancies were 0.3 and 0.9 eV too high."}, "notes": ["It is in a supercell of 64 atoms that repeats every 11.4 Å.", "In the compound the chemical potential of Se is at most its element's, and wherever it is lower, the vacancy costs less by as much.", "Only the neutral defect was calculated, though in a crystal with a gap a charged one may cost less.", "The values leave out spin–orbit coupling.", "The remaining notes are on the crystal's structure and ground state.", "The gap in r²SCAN is typically 20 to 30% too narrow, by our tests.", "With spin–orbit coupling a gap in r²SCAN is usually too narrow, so it needn't be nearer the real one than the gap without."], "structure": {"cell": {"a": 5.711, "c": 11.396}, "sites": [["Zn", "8i", 0.2302, 0.2302, 0.3737], ["Te", "2a", 0, 0, 0], ["Se", "4d", 0, 0.5, 0.25], ["S", "2b", 0, 0, 0.5]], "relaxed_in": "r²SCAN", "starting_structure": "a calculated one from the Alexandria database"}, "values": {"formation_energy_with_its_atom_put_in_its_element_eV": 3.89, "the_same_with_no_atom_moved_eV": 4.59, "element_as": "trigonal Se (space group P3_121)", "change_of_net_moment_muB": 0.0}, "ground_state": {"method": "r²SCAN", "program": "dft", "energy_above_hull_meV_per_atom": 22, "magnetic_order": "none"}, "notes_on_the_results": {"notes": ["Relaxing moves the nearest atoms: 4 Zn by between 0.75 Å inwards and 0.51 Å outwards. The distances that shorten by 0.4 Å or more, to under 3.6 Å, are 1 Zn–Zn from 4.02 to 2.47 Å and 1 Zn–Zn from 4.02 to 3.57 Å.", "The crystal's gap in r²SCAN is 1.88 eV, and the vacancy leaves no level deep in it, and no free electrons or holes. Its filled levels lie in the valence band or near it, so any electrons that it frees lie that low, which doesn't rule out a deep donor.", "A learned potential (PET-OMat) gave DFT its first guess. It also pushed the atoms around this vacancy to look for other minima, and the lowest that it reached in that way led DFT to the form that counts. Such a search can miss a still lower one. Also relaxed: the same site from its first guess, 0.33 eV higher (its largest move is Zn's 0.36 Å)."]}, "run_times": {"this_property": ["The learned potential PET-OMat, relaxations of a supercell with a vacancy (63 atoms, 1 defect position): 28 s on 16 vCPUs (AMD EPYC).", "r²SCAN relaxation in a fixed cell, 4 runs (9 k-points): from 22 s (63 atoms, 5 steps) to 3.2 min (63 atoms, 13 steps) on 16 vCPUs, summing to 5.5 min.", "r²SCAN single point, 8 runs (63 atoms): from 26 s (9 k-points) to 1.8 min (9 k-points, spin-polarised) on 16 vCPUs (Intel Xeon), summing to 8.7 min.", "r²SCAN single point, 2 runs (8 atoms): 9 s (72 k-points) and 12 s (128 k-points) on 4 vCPUs (Intel Xeon).", "Together these used 3.9 vCPU-hours.", "Its runs, timed or not, include those on the perfect crystal, but not any shared ones behind its element's energy."]}}